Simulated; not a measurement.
{"formula": "PbGe3Se4", "space_group": "Pm", "property": "electric field gradients and quadrupole couplings", "method": {"name": "r²SCAN+rVV10", "program": "dft", "known_error": "In our tests on 74 crystals, 83 quadrupole couplings of various elements lay typically 10% from the measured ones, and within 25% four times in five, though small ones can be far off."}, "notes": ["The gradients are for atoms at rest. Vzz is the tensor's principal value of largest size. A coupling is the size of eQVzz/h, for the isotope's tabulated quadrupole moment Q (Stone, IAEA, INDC(NDS)-0833, 2021). A site's number counts its element's sites in the structure's order.", "Spin–orbit coupling is left out, which can move the gradients at and beside Pb. In our tests it moved some heavy elements' by next to nothing, and Bi's in Bi₂Se₃ by over half.", "We haven't compared a gradient at Pb with measurement, so the known error doesn't cover it.", "The remaining notes are on the crystal's structure and ground state.", "Without spin–orbit coupling, the gap in r²SCAN+rVV10 of a compound of Pb, Bi or Po can be far wider than the real one, as it is in PbTe and Bi₂Te₃.", "With spin–orbit coupling a gap in r²SCAN+rVV10 is usually too narrow, so it needn't be nearer the real one than the gap without."], "structure": {"cell": {"a": 4.533, "b": 3.914, "c": 11.169, "beta": 90.09}, "sites": [["Pb", "1a", 0, 0, 0], ["Ge", "1a", 0.272, 0, 0.5054], ["Ge", "1b", 0.5339, 0.5, 0.269], ["Ge", "1b", 0.7801, 0.5, 0.7544], ["Se", "1a", 0.4147, 0, 0.7345], ["Se", "1a", 0.9054, 0, 0.2564], ["Se", "1b", 0.4469, 0.5, 0.0454], ["Se", "1b", 0.906, 0.5, 0.5361]], "relaxed_in": "r²SCAN+rVV10", "starting_structure": "a calculated one from the Materials Project"}, "values": {"sites": {"Pb": {"Vzz_1e21_V_per_m2": -12.8, "asymmetry": 0.29}, "Ge1": {"Vzz_1e21_V_per_m2": -6.02, "asymmetry": 0.53, "Vzz_axis": "at 57° to its shortest bond (to Se)", "isotope": "73Ge", "quadrupole_coupling_size_MHz": 28.5, "highest_NQR_line_MHz": 4.64}, "Ge2": {"Vzz_1e21_V_per_m2": -7.51, "asymmetry": 0.24, "Vzz_axis": "at 47° to its shortest bond (to Se)", "isotope": "73Ge", "quadrupole_coupling_size_MHz": 35.6, "highest_NQR_line_MHz": 5.9}, "Ge3": {"Vzz_1e21_V_per_m2": -9.39, "asymmetry": 0.05, "Vzz_axis": "at 39° to its shortest bond (to Se)", "isotope": "73Ge", "quadrupole_coupling_size_MHz": 44.5, "highest_NQR_line_MHz": 7.42}, "Se1": {"Vzz_1e21_V_per_m2": -13.9, "asymmetry": 0.34}, "Se2": {"Vzz_1e21_V_per_m2": -10.6, "asymmetry": 0.73}, "Se3": {"Vzz_1e21_V_per_m2": 9.41, "asymmetry": 0.58}, "Se4": {"Vzz_1e21_V_per_m2": -12.9, "asymmetry": 0.16}}}, "ground_state": {"method": "r²SCAN+rVV10", "program": "dft", "energy_above_hull_meV_per_atom": 45, "magnetic_order": "none"}, "notes_on_the_results": {"notes": ["By Löwdin's projections, Ge1's p orbital along the axis of Vzz holds 0.75 electrons, and the two across it 0.61 each on average; Ge2's p orbital along the axis of Vzz holds 0.80 electrons, and the two across it 0.62 each on average; Ge3's p orbital along the axis of Vzz holds 0.83 electrons, and the two across it 0.63 each on average. These counts move charge from anions to cations, so they compare only between sites with like neighbours, and to about 0.03 electron. In our tests an imbalance of under 0.2 electron followed the gradient poorly."]}, "run_times": {"this_property": ["r²SCAN+rVV10 single point with electric field gradients (8 atoms, 192 k-points): 47 s on 4 vCPUs (Intel Xeon).", "r²SCAN+rVV10 single point (8 atoms, 192 k-points): 58 s on 4 vCPUs (Intel Xeon).", "Together these used 7.0 vCPU-minutes."]}}